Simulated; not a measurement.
{"formula": "CaNTe", "space_group": "P2_1/c", "property": "refractive index and optical absorption", "method": {"name": "r²SCAN+rVV10 by independent particles, moved to HSE06's gap, without excitons, local fields, phonons or spin–orbit coupling", "program": "dft", "known_error": "In our tests on 54 crystals with direct gaps over 1.2 eV, it missed the refractive index measured below the gap by 3% on average, while Abbe numbers were about a quarter too high, and absorption near the edge was often only half the measured."}, "notes": ["Local fields, which are strong in a molecule or a molecular ion, would lower the index most along its bonds, and can halve the birefringence. If p, d or f levels of Te form a band edge, spin–orbit coupling mixes them, which can brighten a weak or forbidden transition, though not one that parity forbids, and can shrink the spread between polarisations.", "The onsets share the error of HSE06's gap. In our tests on 150 semiconductors to which it gave 1 to 4 eV, HSE06 missed the measured gap by 0.3 eV on average, and was up to about 1 eV too narrow in ionic ones.", "The remaining notes are on the crystal's structure and ground state.", "The gap in r²SCAN+rVV10 is typically 20 to 30% too narrow, by our tests.", "With spin–orbit coupling a gap in r²SCAN+rVV10 is usually too narrow, so it needn't be nearer the real one than the gap without."], "caution": "Some of these results are doubtful; see the notes after them.", "structure": {"cell": {"a": 9.361, "b": 4.4, "c": 8.878, "beta": 103.75}, "sites": [["Ca", "4e", 0.1619, 0.2485, 0.4156], ["N", "4e", 0.4471, 0.0596, 0.4868], ["Te", "4e", 0.1853, 0.7498, 0.1714]], "relaxed_in": "r²SCAN+rVV10", "starting_structure": "a calculated one from the Alexandria database"}, "values": {"refractive_index_at_long_wavelengths": 2.19, "electronic_permittivity": 4.81, "refractive_index_at_589_nm": 2.38, "refractive_index_at_589_nm_by_polarisation": {"perpendicular to the bc plane": 2.3, "along b": 2.39, "along c": 2.45}, "birefringence_at_long_wavelengths": 0.101, "birefringence_at_589_nm": 0.142, "abbe_number": null, "onset_of_direct_absorption_at_1_per_μm_eV": 2.57, "onset_above_band_gap_eV": 0.19, "onset_of_direct_absorption_at_10_per_μm_eV": 3.16, "direct_absorption_at_589_nm_per_μm": 0, "efficiency_of_an_ideal_solar_cell_0.5_μm_thick_by_direct_absorption_percent": 10.0}, "ground_state": {"method": "r²SCAN+rVV10", "program": "dft", "energy_above_hull_meV_per_atom": 102, "magnetic_order": "none"}, "notes_on_the_results": {"notes": ["Every transition is moved up by 0.65 eV, which makes the least direct gap 2.46 eV, as in HSE06. The band gap in HSE06 is 2.38 eV, and without phonons nothing is absorbed between the two.", "The transition across r²SCAN+rVV10's least direct gap, at Γ, is weak: its Kane energy 2|p|²/m is 0.15 eV, as a mean over polarisations. The first transition at that point whose mean Kane energy is 1 eV or more lies 0.95 eV higher.", "Some polarisation reaches 1 per μm at 2.55 eV, and at 2.80 eV all of them do, a spread of 0.25 eV. The first polarisation lies along c and the last along b, 90° apart.", "Up to 9 eV, the mean ε₂, smoothed by 0.1 eV, has peaks of 5.0 at 3.4 eV and 6.6 at 6.9 eV.", "The mean index rises by 0.2322 from 656 to 486 nm, for an Abbe number of 6.0, which doesn't count, since the crystal absorbs at or near those wavelengths.", "Sunlight (AM1.5G) offers 7.7 mA/cm² above the band gap of 2.38 eV, of which a film 500 nm thick on a mirror, with no reflection at its front, absorbs 5.2 by direct transitions. With only the radiative loss of a perfect absorber with that gap, a film's efficiency would be 10.0%.", "Spin–orbit coupling, which is left out, narrows the least direct gap by 0.22 eV, and may move the onsets by as much."]}, "run_times": {"this_property": ["HSE06 single point with band energies (12 atoms, 30 k-points, bands at 7 k-points): 22 s on 16 vCPUs (AMD EPYC).", "r²SCAN+rVV10 single point with independent-particle optics (12 atoms, 48 k-points, 145 bands, k·p interpolation between the k-points): 98 s on 4 vCPUs (AMD EPYC).", "r²SCAN+rVV10 single point with independent-particle optics (12 atoms, 48 k-points, 1 k-point for the optics, 43 empty bands): 40 s on 4 vCPUs (AMD EPYC).", "Together these used 15 vCPU-minutes."]}}